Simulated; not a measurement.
{"formula": "K3Na2OsO6", "space_group": "C2/m", "property": "refractive index and optical absorption", "method": {"name": "r²SCAN by independent particles, moved to HSE06's gap, without excitons, local fields, phonons or spin–orbit coupling", "program": "dft", "known_error": "Our tests don't cover a spectrum that fails its checks."}, "notes": ["The remaining notes are on the crystal's structure and ground state.", "The magnetic orders were compared without spin–orbit coupling, which is strong on Os, and can change which is lowest.", "r²SCAN can choose the wrong magnetic order, or give one to a crystal that really has none."], "caution": "Some of these results are doubtful; see the notes after them.", "structure": {"cell": {"a": 5.819, "b": 10.064, "c": 6.143, "beta": 107.98}, "sites": [["K", "2a", 0, 0, 0], ["K", "4g", 0, 0.3217, 0], ["Na", "4h", 0, 0.1681, 0.5], ["Os", "2d", 0, 0.5, 0.5], ["O", "4i", 0.2997, 0, 0.6871], ["O", "8j", 0.1975, 0.3638, 0.6857]], "relaxed_in": "r²SCAN", "starting_structure": "a calculated one from the Alexandria database"}, "values": {"refractive_index_at_589_nm": null, "onset_of_direct_absorption_at_1_per_μm_eV": null}, "ground_state": {"method": "r²SCAN", "program": "dft", "energy_above_hull_meV_per_atom": 8, "magnetic_order": "antiferromagnetic"}, "notes_on_the_results": {"notes": ["The unshifted direct gap is under 0.15 eV. The dipoles grow as one over that gap, and a shift doesn't shrink them, so the absorption near the edge can be far too high. So none of the figures in these notes is given as a value.", "Optical spectrum by independent particles, in the DFT code with r²SCAN, without excitons, local fields, phonons or spin–orbit coupling. Every transition is moved up by 1.25 eV, which makes the least direct gap 1.39 eV, as in HSE06. The band gap in HSE06 is 1.34 eV, and without phonons nothing is absorbed between the two.", "The transition across r²SCAN's least direct gap is weak: its Kane energy 2|p|²/m is 0.06 eV, as a mean over polarisations. No transition at that point up to 3.0 eV higher has a mean Kane energy of 1 eV. But absorption is strong just above that gap, from transitions at other k-points, so this one doesn't describe the edge, which is given no Kane energy.", "Averaged over polarisations, absorption reaches 1 per μm (10⁴ cm⁻¹) at 1.39 eV, which is 0.06 eV above the band gap of 1.34 eV, and 10 per μm at 1.39 eV. At 589 nm (2.10 eV) it is 0.45 per μm.", "Some polarisation reaches 1 per μm at 1.39 eV, and at 1.58 eV all of them do, a spread of 0.19 eV. The first polarisation lies along b and the last perpendicular to the ab plane, 90° apart.", "Up to 8 eV, the mean ε₂, smoothed by 0.1 eV, has peaks of 21 at 1.5 eV, 0.72 at 2.4 eV, 9.2 at 4.3 eV and 2.4 at 5.5 eV.", "With the ions held, the mean permittivity is 7.09 in the static limit, for a long-wave index of 2.66 and a birefringence of 1.101. At 589 nm the mean refractive index is 1.08 (0.01 along b, 1.13 at 4° from a and 2.13 nearly perpendicular to the ab plane), with a birefringence of 2.121. That photon's energy lies above the direct gap, so the index there is the real part of a complex one, and can change fast with the wavelength. The mean index rises by 1.2568 from 656 to 486 nm, for an Abbe number of 0.1, which doesn't count, since the crystal absorbs at or near those wavelengths.", "Sunlight (AM1.5G) offers 35.1 mA/cm² above the band gap of 1.34 eV, of which a film 500 nm thick on a mirror, with no reflection at its front, absorbs 25.1 by direct transitions. With only the radiative loss of a perfect absorber with that gap, the film's efficiency would be 23.8%.", "The shift exceeds the gap that it corrects, so the strength of the absorption near the edge is uncertain. In a magnet one shift for all transitions is crude, and those within an ion's own shell, which colour many such crystals, are missing. If p, d or f levels of Os form a band edge, spin–orbit coupling mixes them, which can brighten a weak or forbidden transition, though not one that parity forbids, and can shrink the spread between polarisations.", "HSE06 can hold up moments and open a false gap in a compound of a 4d or 5d metal that is really a metal, as many ruthenates and molybdates are.", "The remaining notes are on the crystal's structure and ground state.", "Without a U, the gap in r²SCAN of a compound with moments on an open d shell can be several times too narrow."]}, "run_times": {"this_property": ["HSE06 single point with band energies (24 atoms, 24 k-points, bands at 8 k-points, spin-polarised): 84 s on 16 vCPUs (Intel Xeon).", "r²SCAN single point with independent-particle optics (24 atoms, 324 k-points, 180 bands, k·p interpolation between the k-points, spin-polarised): 3.6 min on 16 vCPUs (Intel Xeon).", "r²SCAN single point with independent-particle optics (24 atoms, 324 k-points, 1 k-point for the optics, 38 empty bands, spin-polarised): 91 s on 16 vCPUs (Intel Xeon).", "Together these used 1.7 vCPU-hours."]}}